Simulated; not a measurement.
{"material": "amorphous Zn₄₉Ge₂₂Hf₁₇Sn₁₂ oxide", "family": "amorphous oxide semiconductors", "design": {"base": "Zn", "second": "Sn", "second_percent": 12, "third": "Ge", "third_percent": 22, "fourth": "Hf", "fourth_percent": 17}, "nominal_atomic_percent": {"Ge": 8.76, "Hf": 6.77, "O": 60.16, "Sn": 4.78, "Zn": 19.52}, "method": "One cell of this glass, which learned potentials quenched from the melt and DFT then relaxed. One cell's values scatter about the glass's. Springs kept the hot anions from pairing. So fast a quench leaves more disorder than a real glass has, and the composition may really crystallise or unmix. VASP then calculated the cells in r²SCAN+rVV10 at one k-point, without spin. A cell counts as relaxed if no force is over 0.15 eV/Å. A learned potential proposes how the ions follow a strain or a field, and directions in which it slides are pinned. That can leave one cell's modulus a fifth too high. The moduli are Voigt's averages, an upper bound. Neighbours are counted within 1.32 times the cation's usual distance to its three nearest anions, and their means are over the cations. The mean bond length averages each kind of bond's median. The formation energy is from the elements' crystals and molecules, whose runs had their own cutoff and k-meshes, with no correction. The electrons' responses are plain r²SCAN's. The spectrum is of independent electrons on a finer mesh, with the empty bands raised by HSE06's shift. Tauc's line is fitted where α is 30,000 to 200,000 per cm, and no gap is given where it ends well below the cells' lowest transitions. The index is at 633 nm, from ε∞ in a finite field, with that spectrum's dispersion.", "check_against_measurements": {"summary": "Against measurements on dense films and bulk glasses of oxides and oxynitrides, this method's mean error, and its root-mean-square error in a change, were: density 1% low and 5% (45 cases); Young's modulus 18% low and 21% (29 cases); index 1% high and 3% (34 cases); dielectric constant κ 3% low and 37% (76 cases); Tauc gap 13% low and 23% (31 cases, and 1 with no value). Over amorphous materials of all sorts, they were 1% high and 2% for 50 bond lengths, and 1% high and 13% for 53 coordination numbers. No formation energy or thermal conductivity was compared.", "properties": {"density": {"bar": "met", "least_change_taken_as_resolved": "12%"}, "Young's modulus": {"bar": "missed, with an error in a change of 21% (23% among films), against a bar of 11% and 64% for predicting no change", "least_change_taken_as_resolved": "26%"}, "refractive index": {"bar": "missed, with an error in a change of 4.1% among films, against a bar of 3.5% and 19% for predicting no change", "least_change_taken_as_resolved": "7%"}, "dielectric constant κ": {"bar": "missed, with an error in a change of 37% (45% among films), against a bar of 15% and 90% for predicting no change", "least_change_taken_as_resolved": "57%"}, "mean bond length": {"bar": "missed, with an error in a change of 2.7% among films, against a bar of 2% and 22% for predicting no change", "least_change_taken_as_resolved": "4%"}, "mean coordination number": {"bar": "missed, with an error in a change of 13% (15% among films), against a bar of 10% and 69% for predicting no change", "least_change_taken_as_resolved": "17%"}}}, "atoms_in_the_cell": {"Ge": 9, "Hf": 7, "O": 62, "Sn": 5, "Zn": 20}, "density_g_per_cm3": 6.505, "youngs_modulus_gpa": 122.793, "mean_coordination": 5.0, "mean_bond_length_angstrom": 2.001, "formation_energy_ev_per_atom": -2.1, "static_dielectric_constant": 13.086, "refractive_index": 2.003, "bulk_modulus_gpa": 120.811, "shear_modulus_gpa": 46.142, "electronic_dielectric_constant": 3.878, "hse06_gap_between_levels_at_gamma_ev": 3.34, "failures": [], "structure_from_the_learned_potential": {"cubic_cell_side_angstrom": 10.718, "positions_angstrom": {"Ge": [[2.284, 1.017, 8.964], [5.643, 1.515, 5.47], [4.957, 3.002, 8.393], [6.13, 8.807, 5.911], [5.337, 7.64, 9.836], [5.478, 9.146, 2.746], [1.156, 5.115, 4.679], [1.514, 2.038, 1.041], [9.36, 5.173, 7.827]], "Hf": [[9.811, 1.07, 2.823], [1.252, 2.251, 5.657], [10.674, 9.544, 0.684], [8.678, 8.794, 3.175], [8.43, 6.188, 5.098], [6.131, 5.922, 2.542], [3.156, 6.845, 7.0]], "O": [[0.696, 1.528, 3.872], [0.327, 7.824, 9.833], [9.715, 5.352, 0.9], [6.986, 9.121, 1.838], [2.832, 1.032, 5.19], [3.385, 10.689, 7.909], [9.505, 7.891, 4.715], [1.182, 1.371, 7.557], [9.66, 7.888, 1.567], [4.264, 10.299, 2.322], [6.156, 4.316, 8.183], [5.135, 10.587, 5.655], [4.942, 6.882, 8.334], [8.764, 0.771, 8.338], [8.863, 9.045, 10.197], [4.432, 4.873, 2.822], [6.534, 9.027, 4.208], [1.181, 10.389, 9.732], [8.649, 10.697, 4.201], [3.022, 2.656, 1.646], [5.423, 2.303, 3.867], [7.818, 6.801, 3.192], [0.56, 4.111, 6.017], [8.263, 3.221, 10.018], [9.781, 6.546, 6.851], [1.707, 6.551, 5.557], [1.508, 0.339, 1.516], [2.008, 5.125, 0.291], [3.198, 2.822, 8.434], [8.493, 2.67, 3.285], [7.231, 9.696, 6.954], [6.109, 6.439, 0.207], [7.307, 1.674, 5.905], [4.266, 5.483, 6.058], [6.498, 1.251, 0.767], [7.017, 4.354, 1.552], [1.304, 2.308, 10.019], [8.288, 5.861, 9.128], [2.394, 9.203, 4.31], [2.264, 6.054, 8.58], [2.477, 3.786, 4.499], [1.932, 8.591, 7.052], [9.338, 0.426, 0.94], [6.519, 4.986, 4.382], [5.105, 3.503, 10.237], [3.59, 0.655, 10.299], [0.003, 2.772, 1.578], [10.493, 4.051, 8.638], [4.834, 2.834, 6.337], [9.956, 9.479, 6.989], [5.842, 1.481, 8.477], [10.07, 5.238, 3.971], [1.681, 5.94, 3.036], [6.137, 9.199, 9.665], [3.735, 8.124, 10.418], [1.774, 8.294, 1.328], [4.725, 7.542, 2.709], [9.905, 1.889, 6.048], [6.944, 7.193, 6.118], [4.445, 8.349, 6.224], [10.435, 9.805, 2.755], [8.332, 4.541, 6.483]], "Sn": [[3.14, 9.974, 6.044], [4.553, 4.08, 4.658], [6.842, 4.606, 10.164], [8.742, 0.242, 6.243], [2.035, 7.0, 10.409]], "Zn": [[7.514, 10.258, 0.397], [6.008, 5.784, 7.008], [4.628, 1.949, 0.636], [2.76, 4.575, 1.975], [0.601, 9.244, 8.355], [9.02, 4.302, 2.366], [10.035, 3.725, 10.616], [6.76, 2.423, 2.319], [9.22, 7.023, 10.489], [8.417, 9.331, 8.441], [2.64, 7.725, 3.116], [8.516, 3.076, 5.235], [10.678, 6.406, 2.264], [7.458, 1.597, 9.539], [2.237, 0.199, 3.402], [3.105, 9.826, 0.747], [10.166, 2.095, 8.158], [1.982, 4.174, 9.2], [0.247, 7.956, 5.993], [4.966, 10.561, 8.994]]}}, "structure_relaxed_by_dft": {"cubic_cell_side_angstrom": 10.698, "positions_angstrom": {"Ge": [[2.279, 1.011, 8.947], [5.622, 1.503, 5.458], [4.946, 2.995, 8.361], [6.112, 8.799, 5.905], [5.328, 7.625, 9.828], [5.457, 9.143, 2.736], [1.148, 5.108, 4.671], [1.517, 2.03, 1.045], [9.358, 5.17, 7.812]], "Hf": [[9.807, 1.067, 2.818], [1.257, 2.25, 5.645], [10.656, 9.522, 0.675], [8.646, 8.78, 3.168], [8.403, 6.176, 5.092], [6.114, 5.927, 2.514], [3.146, 6.831, 6.99]], "O": [[0.72, 1.524, 3.857], [0.312, 7.808, 9.82], [9.702, 5.334, 0.896], [6.961, 9.098, 1.818], [2.858, 1.044, 5.196], [3.385, 10.662, 7.896], [9.469, 7.88, 4.71], [1.177, 1.357, 7.535], [9.631, 7.868, 1.564], [4.244, 10.31, 2.313], [6.161, 4.301, 8.165], [5.127, 10.548, 5.649], [4.924, 6.855, 8.331], [8.759, 0.773, 8.315], [8.847, 9.03, 10.176], [4.431, 4.876, 2.82], [6.517, 9.01, 4.195], [1.18, 10.358, 9.721], [8.626, 10.676, 4.189], [3.027, 2.635, 1.665], [5.405, 2.291, 3.855], [7.793, 6.787, 3.184], [0.568, 4.107, 6.027], [8.259, 3.21, 9.995], [9.76, 6.552, 6.838], [1.701, 6.552, 5.539], [1.496, 0.329, 1.516], [2.017, 5.104, 0.296], [3.179, 2.814, 8.403], [8.482, 2.655, 3.285], [7.225, 9.681, 6.947], [6.099, 6.426, 0.228], [7.288, 1.67, 5.895], [4.248, 5.468, 6.056], [6.487, 1.25, 0.77], [7.006, 4.342, 1.547], [1.298, 2.3, 10.004], [8.267, 5.852, 9.112], [2.397, 9.205, 4.295], [2.242, 6.05, 8.57], [2.479, 3.776, 4.489], [1.923, 8.576, 7.045], [9.329, 0.436, 0.927], [6.515, 4.972, 4.373], [5.087, 3.499, 10.209], [3.582, 0.66, 10.28], [0.009, 2.771, 1.587], [10.49, 4.048, 8.632], [4.828, 2.831, 6.333], [9.944, 9.47, 6.962], [5.835, 1.47, 8.454], [10.042, 5.228, 3.966], [1.673, 5.929, 3.029], [6.133, 9.181, 9.651], [3.722, 8.109, 10.405], [1.756, 8.284, 1.326], [4.7, 7.537, 2.691], [9.895, 1.888, 6.02], [6.925, 7.184, 6.111], [4.426, 8.322, 6.215], [10.405, 9.783, 2.747], [8.321, 4.537, 6.472]], "Sn": [[3.126, 9.952, 6.036], [4.553, 4.076, 4.651], [6.835, 4.59, 10.146], [8.727, 0.248, 6.225], [2.02, 6.981, 10.397]], "Zn": [[7.514, 10.248, 0.394], [5.999, 5.772, 7.002], [4.628, 1.944, 0.637], [2.753, 4.556, 1.988], [0.589, 9.214, 8.34], [8.999, 4.288, 2.362], [10.03, 3.703, 10.603], [6.754, 2.415, 2.324], [9.178, 7.007, 10.483], [8.412, 9.296, 8.415], [2.625, 7.71, 3.121], [8.488, 3.076, 5.224], [10.656, 6.393, 2.255], [7.457, 1.586, 9.51], [2.296, 0.235, 3.382], [3.087, 9.805, 0.73], [10.148, 2.101, 8.14], [1.974, 4.166, 9.177], [0.248, 7.955, 5.969], [4.965, 10.533, 8.975]]}}, "run_times": ["melt and quench on the learned potential PET-MAD-S 1.6 (with VASP's single points, to correct its pressure), 6 runs (100 to 103 atoms): 2,064 to 4,238 s each on 16 vCPUs (AMD EPYC).", "r²SCAN+rVV10 relaxation in VASP, 6 runs (100 to 103 atoms): 745 to 7,053 s each on 16 vCPUs (AMD EPYC, Intel Xeon).", "r²SCAN response to a field in VASP, 4 runs (103 atoms): 2,554 to 3,652 s each on 16 vCPUs (AMD EPYC).", "r²SCAN+rVV10 force constants in VASP, 4 runs (103 atoms): 1,612 to 2,168 s each on 16 vCPUs (AMD EPYC).", "r²SCAN+rVV10 elastic constants in VASP, 6 runs (100 to 103 atoms): 3,389 to 15,531 s each on 16 vCPUs (AMD EPYC, Intel Xeon).", "HSE06 levels in VASP, 4 runs (103 atoms): 240 to 410 s each on 16 vCPUs (AMD EPYC, Intel Xeon).", "r²SCAN optical spectrum in VASP, 4 runs (103 atoms): 1,191 to 2,224 s each on 16 vCPUs (AMD EPYC, Intel Xeon)."]}